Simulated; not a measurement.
{"series": "Loss of OMe from In(OMe)Z2 as a radical, in the gas", "what_changes": "the ligand Z, which stays", "about": "These values are gathered from the members' own records, and the series may have further members that aren't given here. A pair of members is compared in the methods that have both. The methods disagree on it if two put it in opposite orders, each by more than any stated margin, and it's otherwise too close to tell if one is within that margin. Signs are counted likewise. A percentage is null where the mean size is within the margin. Agreement between methods doesn't show that they're right.", "quantities": [{"quantity": "the reaction's enthalpy at 298 K, in kJ/mol", "methods_and_checks": ["Single points, in Gaussian bases, on PBE0-D3(BJ) structures, with shared vibrational and spin–orbit terms. CCSD(T) is in a triple-zeta basis, with MP2's correction to quadruple zeta. A member may never have been made. The check that follows covers only the members that are marked as within it. On 36 measured main-group bond enthalpies (nearly all to H, halogens or alkyls, and none of them to Ga or In), ωB97M-V is off by a mean of 10 kJ/mol (3.1%), and passes the marks that were set beforehand."], "members": [{"member": "InH2(OMe) (Z = H)", "ωB97M-V": 322.6, "PBE0-D3(BJ)": 306.1, "r²SCAN-D4": 304.8, "ωB97M(2)": 331.6, "CCSD(T)": 332.9}, {"member": "InMe2(OMe) (Z = Me)", "ωB97M-V": 327.0, "PBE0-D3(BJ)": 309.5, "r²SCAN-D4": 307.3, "ωB97M(2)": 335.3, "CCSD(T)": 337.0}, {"member": "InCl2(OMe) (Z = Cl)", "ωB97M-V": 276.7, "PBE0-D3(BJ)": 257.7, "r²SCAN-D4": 255.7, "ωB97M(2)": 286.7, "CCSD(T)": 287.3}, {"member": "In(OMe)3 (Z = OMe, methoxo)", "ωB97M-V": 273.2, "PBE0-D3(BJ)": 250.6, "r²SCAN-D4": 242.5, "ωB97M(2)": 282.4, "CCSD(T)": 286.1}], "agreement": {"margin": 4.0, "all methods": {"on_each_member's_sign": {"agree": 4, "disagree": 0}, "on_each_pair's_order": {"agree": 4, "disagree": 0, "too_close_to_tell": 2}}, "PBE0-D3(BJ) against ωB97M-V": {"on_each_member's_sign": {"agree": 4, "disagree": 0}, "on_each_pair's_order": {"agree": 4, "disagree": 0, "too_close_to_tell": 2}, "mean_difference": -18.9, "mean_absolute_difference_as_percent_of_the_mean_size": 6.3, "mean_absolute_difference_in_changes_between_members_as_percent_of_their_mean_size": 9.6}, "r²SCAN-D4 against ωB97M-V": {"on_each_member's_sign": {"agree": 4, "disagree": 0}, "on_each_pair's_order": {"agree": 4, "disagree": 0, "too_close_to_tell": 2}, "mean_difference": -22.3, "mean_absolute_difference_as_percent_of_the_mean_size": 7.4, "mean_absolute_difference_in_changes_between_members_as_percent_of_their_mean_size": 19.3}, "ωB97M(2) against ωB97M-V": {"on_each_member's_sign": {"agree": 4, "disagree": 0}, "on_each_pair's_order": {"agree": 4, "disagree": 0, "too_close_to_tell": 2}, "mean_difference": 9.12, "mean_absolute_difference_as_percent_of_the_mean_size": 3.0, "mean_absolute_difference_in_changes_between_members_as_percent_of_their_mean_size": 2.6}, "CCSD(T) against ωB97M-V": {"on_each_member's_sign": {"agree": 4, "disagree": 0}, "on_each_pair's_order": {"agree": 5, "disagree": 0, "too_close_to_tell": 1}, "mean_difference": 11.0, "mean_absolute_difference_as_percent_of_the_mean_size": 3.7, "mean_absolute_difference_in_changes_between_members_as_percent_of_their_mean_size": 4.3}}}, {"quantity": "the length of the bond that breaks, in Å", "methods_and_checks": ["Relaxed in PBE0-D3(BJ), in the DFT code. On 33 measured gas-phase bond lengths, PBE0-D3(BJ) is off by a mean of 0.009 Å (0.5%), and passes the marks that were set beforehand."], "members": [{"member": "InH2(OMe) (Z = H)", "PBE0-D3(BJ)": 1.988}, {"member": "InMe2(OMe) (Z = Me)", "PBE0-D3(BJ)": 2.006}, {"member": "InCl2(OMe) (Z = Cl)", "PBE0-D3(BJ)": 1.957}, {"member": "In(OMe)3 (Z = OMe, methoxo)", "PBE0-D3(BJ)": 1.973}]}]}